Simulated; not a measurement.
{"title": "A matched pair for the selective deposition of Mo: Mo(CO)₆, with no inhibitor, on Cl-covered Cu and on SiO₂", "precursor": "Mo(CO)₆ [hexacarbonylmolybdenum]", "co-reactant": "H₂ [hydrogen]", "series": ["Selective deposition: Mo(CO)₆ [hexacarbonylmolybdenum], with no inhibitor, on two surfaces. The first is each member in turn, and the second is amorphous SiO₂ with 4.1 OH per nm²", "Selective deposition: each precursor, with no inhibitor, on two surfaces. The first is Cu(100), with half a layer of Cl in fourfold hollows (c(2×2)), and the second is amorphous SiO₂ with 4.1 OH per nm²"], "method": "Plane-wave PAW DFT, on periodic slabs. Learned potentials quenched any glass and proposed the poses and paths, and r²SCAN+rVV10 refined the lowest, so it gives the structures, bond lengths and charges. The other functionals' energies are single points on those structures, with hybrids only where the slab has a gap. A lower pose or path may exist, and only a few sorts of first reaction were searched.", "known_errors": "Such calculations failed our test of whether they predict a measured selectivity. A kinetic rule, which we fixed beforehand, turned their energies into a call of growth on one surface, on the other, or with no selectivity. It was right for 22 of 50 published cases (44%), where always saying “no selectivity” is right for 25. Of the 25 selective cases it got 6 and had 3 backwards, and it called 9 of the other 25 selective. Where all the functionals agreed it was right for 19 of 38. On 24 further cases it got 11, as does that same guess. This tests the slabs, the energies and that rule together, and says nothing of any one energy's accuracy. The simpler comparisons of rates that are given here weren't tested themselves, and neither they nor the methods' agreement should be read as a forecast of whether or where a film grows. Each surface is one small, ideal patch, which is taken to stay as it is. A rate is that of the most reactive site that was found, however scarce, so a face with few such sites can seem as reactive as one with many. Steps, grain boundaries, dirt, later reactions, the precursor's decomposition in the gas and the growth of nuclei are left out, so a ratio of first steps' rates isn't a film's selectivity. This method's transition states missed our check against measurements: r²SCAN+rVV10 put 18 of 19, mostly of small molecules on silicon and metals, lower against the gas than experiments do, and was off by 0.38 eV on average (76% of their mean size, or 3.7 decades in a rate at 250 °C), and rev-vdW-DF2 by 0.30 eV (59%). A second check judged r²SCAN+rVV10's mean errors by pass marks that we fixed beforehand. Its measurements are mostly of small molecules, and its desorptions mostly of weakly bound ones, near 200 K. The 55 free-energy barriers to desorption from metals were 22% off, mostly too high, which passes, but is no better than guessing one value for all (rev-vdW-DF2 was 30% off, mostly too low, and misses). Without Au and Ag r²SCAN+rVV10's error is 32%, which would miss. The 31 on bare oxides and graphite were 18% off, which passes (rev-vdW-DF2 was 29% off, and misses). The 20 prefactors of desorption were 1.5 decades off, mostly too high, which only just passes, but is no better than guessing one value for all. The 16 free-energy barriers to a first reaction on metals were 26% off, mostly too low, which misses (rev-vdW-DF2 was 26% off, mostly too low, and misses). The 14 free-energy barriers to a layer's decomposition on metals were 51% off, mostly too high, which misses, and is no better than guessing one value for all (rev-vdW-DF2 was 50% off, and misses). The worst was four times too high, in a perfect layer that left its fragments no free site, and 3 more layers gave no value. The 10 chances that a precursor reacts at a collision were 4.2 decades off, too high in 8, which misses, and is no better than guessing one value for all (rev-vdW-DF2 was 4.0 decades off, too high in 8, and misses). About half of those references are our estimates from the dose that saturates a face, whereas the calculation is for its best site. The 12 chances that H₂ or CH₄ reacts at a collision with a metal were 1.6 decades off, too high in 12, which passes (rev-vdW-DF2 was 1.0 decades off, too high in 10, and passes). The 43 full layers' densities were 27% off, which misses. On metals the outcome was right for 42 of 43 molecules that react on heating, and 18 of 27 that leave whole, which misses. Another 5 of its slowest cases hadn't ended. No rate was checked for a precursor of Mo, Ru or Hf, on a native oxide, or for any precursor on a layer. The SiO₂ slab isn't in its lowest form. The values here count from the slab as it was prepared, unless they say otherwise.", "definitions": "Energies are electronic ones, in eV, with no zero-point term. A binding energy, a top and a reaction energy count from the surface and the molecule apart, and are negative where they lie lower. A reaction's top is its highest saddle, or what stands in for one, and its products may lie higher still. Its barrier is that top above the whole molecule's bound state, as it's given. No barrier was searched between that state and the gas or a path's start, so the desorption barrier is taken as the binding's size. A reaction's values are those of the site where its path was followed, and its product may lie lower at another. A table of the fastest reaction's rates takes each method's own fastest at each temperature. A star marks what is bound to the surface, and ·H a molecule or ligand that has taken up a hydrogen.", "rates": {"about": "Rates are by transition-state theory, from each named method's energies on r²SCAN+rVV10's structures, with a value for each temperature. The spread is the range of the methods' logarithms. rev-vdW-DF2 and optB88-vdW are close kin, so their agreement shows little. Gases are ideal, with their translation, rigid rotation, symmetry number and spin. Calculated vibrations are r²SCAN+rVV10's harmonic ones, of the whole molecule and of the surface's light atoms that it engages. A small imaginary one counts as real, and any under 50 cm⁻¹ is raised to that. Estimated vibrations come from a rule of ours, which turns a gas's rigid motions into soft vibrations and is fitted to calculated ones, so their prefactors are only typical ones. On 919 calculated states, most of them outside that fit, it misses the free energy's thermal part by 12% on average (about 13-fold in a rate at 280 °C), and by far more with bulky ligands, so it's shifted to match a like calculated state where there is one. Every site is taken to cover 0.2 nm², to match the calculated one, to ignore its neighbours and to trap each molecule that strikes it while it's empty. Desorption follows from that by detailed balance. “At once” marks a constant over kT/h, about 10¹³ s⁻¹, where this theory fails and no spread is given. A reaction's rate is how fast an unreacted site is converted for good, if that were its only reaction. A product can fall back until its by-product leaves, or until a further step uses it up, which is assumed to take a second. Only the time that a site spends unreacted is counted, so a rate can exceed that step's. An H atom that splits off an arriving molecule on a metal is assumed not to return. The rate includes the wait for a molecule, so it can't exceed the collisions, and methods that all reach that limit may still differ on the barrier. Tunnelling, other conformers and a weakly bound molecule's free gliding are left out, so the spread isn't the whole error. These are single steps on an ideal face, and not rates of growth.", "celsius": [150, 250, 350], "pressures_Pa": {"precursor": 10, "co-reactant": 100}}, "surfaces": {"Cl-covered Cu": {"is": "Cu(100), with half a layer of Cl in fourfold hollows (c(2×2))", "work_function_eV": {"r²SCAN+rVV10": 5.36}}, "SiO₂": {"is": "amorphous SiO₂ with 4.1 OH per nm²", "note": "This is one patch of 1.5 nm² of one glass, whose sites differ from each other and from other patches'. It has strained small rings, and hollows about 5 Å deep.", "slab's_band_edges_from_the_vacuum_eV": {"r²SCAN+rVV10": {"highest_filled": -8.15, "lowest_empty": -1.93}, "HSE06-D3(BJ)": {"highest_filled": -9.09, "lowest_empty": -1.75}}}}, "precursor_on_the_clean_surfaces": {"Cl-covered Cu": {"cell": "1.01 nm², 72 atoms before the gas, 4×4 k-points and 540 eV", "whole_molecule": {"held_by": "no bond or hydrogen bond, going by distances", "shortest_distances_Å": {"its O to the face's Cl": 3.24}, "bader_charge_of_the_bound_molecule_e": -0.02, "binding_energy_eV": {"r²SCAN+rVV10": -0.41, "rev-vdW-DF2": -0.32, "optB88-vdW": -0.49, "spread": "0.17 eV (41%)"}, "vibrations": "calculated", "desorption": {"log10_rate_constant_per_second": {"r²SCAN+rVV10": [12.9, "at once", "at once"], "rev-vdW-DF2": ["at once", "at once", "at once"], "optB88-vdW": [11.9, 12.8, "at once"]}}}, "fastest_reaction_by_r²SCAN+rVV10_at_250_C": {"equation": "Mo(CO)₆ → Mo(CO)₅* + CO*, and then CO leaves to the gas", "doubts": ["Some of these results are doubtful; see the notes after them."], "sort": "scission of its Mo–CO bond", "lengths_at_its_top_Å": {"Mo–C, parting": 3.1}, "barrier_eV": {"r²SCAN+rVV10": 1.46, "rev-vdW-DF2": 1.47, "optB88-vdW": 1.39, "spread": "0.08 eV (5%)"}, "top_eV": {"r²SCAN+rVV10": 1.05, "rev-vdW-DF2": 1.15, "optB88-vdW": 0.9, "spread": "0.25 eV (24%)"}, "reaction_energy_with_the_by_product_in_the_gas_eV": {"r²SCAN+rVV10": 0.69, "rev-vdW-DF2": 0.76, "optB88-vdW": 0.55, "spread": "0.21 eV (30%)"}, "desorption_barrier_of_the_by_product_eV": {"r²SCAN+rVV10": 0.17, "rev-vdW-DF2": 0.15, "optB88-vdW": 0.22, "spread": "0.07 eV (41%)"}, "vibrations": "calculated", "log10_prefactor_per_second_at_250_C": 13.3, "notes_on_the_results": {"doubts": ["Its by-product was taken away and the rest relaxed. A short scan of any bond that held it met nothing harder than the reaction itself, but no saddle was searched for, so the rate is an upper limit."]}}, "log10_rate_of_the_fastest_reaction_per_site_per_second": {"r²SCAN+rVV10": [-12.6, -10.1, -8.3], "rev-vdW-DF2": [-13.8, -11.0, -9.1], "optB88-vdW": [-10.8, -8.6, -7.1], "spread": [3.0, 2.4, 2.0]}}, "SiO₂": {"cell": "1.45 nm², 101 atoms before the gas, 1×1 k-points and 540 eV", "whole_molecule": {"held_by": "2 hydrogen bonds between its O and the face's H", "shortest_distances_Å": {"its O to the face's H": 1.9}, "bader_charge_of_the_bound_molecule_e": 0.0, "binding_energy_eV": {"r²SCAN+rVV10": -0.76, "rev-vdW-DF2": -0.64, "optB88-vdW": -0.95, "HSE06-D3(BJ)": -0.89, "ωB97M-V": -0.78, "spread": "0.31 eV (41%)"}, "vibrations": "calculated", "desorption": {"log10_prefactor_per_second_at_250_C": 17.6, "log10_rate_constant_per_second": {"r²SCAN+rVV10": [9.9, 11.4, 12.3], "rev-vdW-DF2": [11.3, 12.5, "at once"], "optB88-vdW": [7.5, 9.5, 10.8], "HSE06-D3(BJ)": [8.3, 10.1, 11.3], "ωB97M-V": [9.6, 11.1, 12.2], "spread": [3.8, 3.0, null]}}}, "fastest_reaction_by_r²SCAN+rVV10_at_250_C": {"equation": "Mo(CO)₆ → Mo(CO)₅* + CO", "sort": "loss of its CO to the gas", "lengths_at_its_top_Å": {"Mo–C, parting": 3.02, "Mo–O, forming": 2.88}, "barrier_eV": {"r²SCAN+rVV10": 1.13, "rev-vdW-DF2": 1.16, "optB88-vdW": 1.09, "HSE06-D3(BJ)": 1.14, "ωB97M-V": 0.99, "spread": "0.17 eV (15%)"}, "top_eV": {"r²SCAN+rVV10": 0.37, "rev-vdW-DF2": 0.52, "optB88-vdW": 0.14, "HSE06-D3(BJ)": 0.25, "ωB97M-V": 0.22, "spread": "0.38 eV (103%)"}, "reaction_energy_with_the_by_product_in_the_gas_eV": {"r²SCAN+rVV10": 0.25, "rev-vdW-DF2": 0.41, "optB88-vdW": 0.06, "HSE06-D3(BJ)": 0.16, "ωB97M-V": 0.05, "spread": "0.36 eV (144%)"}, "desorption_barrier_of_the_by_product_eV": {"r²SCAN+rVV10": 0.11, "rev-vdW-DF2": 0.09, "optB88-vdW": 0.14, "HSE06-D3(BJ)": 0.12, "ωB97M-V": 0.11, "spread": "0.05 eV (45%)"}, "vibrations": "calculated", "log10_prefactor_per_second_at_250_C": 13.3}, "log10_rate_of_the_fastest_reaction_per_site_per_second": {"r²SCAN+rVV10": [-5.7, -4.7, -4.0], "rev-vdW-DF2": [-7.4, -6.1, -5.2], "optB88-vdW": [-2.9, -2.5, -2.1], "HSE06-D3(BJ)": [-4.2, -3.5, -3.0], "ωB97M-V": [-3.8, -3.2, -2.7], "spread": [4.5, 3.6, 3.1]}}}, "co_reactant_on_the_clean_surface": {"Cl-covered Cu": {"cell": "1.01 nm², 72 atoms before the gas, 4×4 k-points and 510 eV", "whole_molecule": {"held_by": "no bond or hydrogen bond, going by distances", "shortest_distances_Å": {"its H to the face's Cl": 3.23}, "bader_charge_of_the_bound_molecule_e": 0.0, "binding_energy_eV": {"r²SCAN+rVV10": -0.04, "rev-vdW-DF2": -0.05, "optB88-vdW": -0.07, "spread": "0.03 eV"}, "vibrations": "calculated", "desorption": {"log10_prefactor_per_second_at_250_C": 11.5, "log10_rate_constant_per_second": {"r²SCAN+rVV10": [12.1, 12.0, 11.9], "rev-vdW-DF2": [12.0, 11.9, 11.9], "optB88-vdW": [11.8, 11.8, 11.7], "spread": [0.3, 0.2, 0.2]}}}, "fastest_reaction_by_r²SCAN+rVV10_at_250_C": {"equation": "Cl* + H₂ → H* + HCl", "sort": "condensation of its H–H with the face's Cl", "lengths_at_its_top_Å": {"H–H, parting": 1.17, "H–Cl, forming": 1.44, "H–Cu, forming": 1.67}, "barrier_eV": {"r²SCAN+rVV10": 1.37, "rev-vdW-DF2": 1.36, "optB88-vdW": 1.43, "spread": "0.07 eV (5%)"}, "top_eV": {"r²SCAN+rVV10": 1.32, "rev-vdW-DF2": 1.31, "optB88-vdW": 1.36, "spread": "0.05 eV (4%)"}, "reaction_energy_with_the_by_product_in_the_gas_eV": {"r²SCAN+rVV10": 1.08, "rev-vdW-DF2": 0.94, "optB88-vdW": 1.01, "spread": "0.14 eV (13%)"}, "desorption_barrier_of_the_by_product_eV": {"r²SCAN+rVV10": 0.18, "rev-vdW-DF2": 0.15, "optB88-vdW": 0.2, "spread": "0.05 eV (28%)"}, "vibrations": "calculated", "log10_prefactor_per_second_at_250_C": 9.0}, "log10_rate_of_the_fastest_reaction_per_site_per_second": {"r²SCAN+rVV10": [-12.0, -9.1, -7.1], "rev-vdW-DF2": [-11.9, -8.9, -6.9], "optB88-vdW": [-12.5, -9.4, -7.3], "spread": [0.6, 0.5, 0.4]}, "other_reactions": [{"equation": "H₂ → H* + H*, on the face's metal atoms", "doubts": ["Some of these results are doubtful; see the notes after them."], "r²SCAN+rVV10": {"top_eV": 1.57, "reaction_energy_eV": 0.03}, "notes_on_the_results": {"doubts": ["Its reaction energy is that of a lower form of the product, to which no way was calculated."]}}]}}, "co_reactant_on_what_the_precursor_leaves_at_250_C": {"SiO₂": {"the_fragment": "It's the product of Mo(CO)₆ → Mo(CO)₅* + CO. The fragment is taken as given. By r²SCAN+rVV10 at 250 °C and 10 Pa it forms at 10^-4.7 s⁻¹ for each site. An atom that is called the face's may be the fragment's.", "cell": "1.45 nm², 112 atoms before the gas, 1×1 k-points and 540 eV", "doubts": ["Some of these results are doubtful; see the notes after them."], "whole_molecule": {"held_by": "no bond or hydrogen bond, going by distances", "shortest_distances_Å": {"its H to the face's Si": 3.43}, "bader_charge_of_the_bound_molecule_e": 0.0, "binding_energy_eV": {"r²SCAN+rVV10": -0.07, "rev-vdW-DF2": -0.12, "optB88-vdW": -0.1, "HSE06-D3(BJ)": -0.1, "ωB97M-V": -0.05, "spread": "0.07 eV"}, "vibrations": "calculated", "desorption": {"log10_prefactor_per_second_at_250_C": 11.3, "log10_rate_constant_per_second": {"r²SCAN+rVV10": [11.5, 11.5, 11.5], "rev-vdW-DF2": [10.9, 11.0, 11.0], "optB88-vdW": [11.2, 11.2, 11.2], "HSE06-D3(BJ)": [11.1, 11.2, 11.2], "ωB97M-V": [11.7, 11.7, 11.6], "spread": [0.8, 0.7, 0.6]}}}, "fastest_reaction_by_r²SCAN+rVV10_at_250_C": {"equation": "Mo(CO)₅* + H₂ → Mo(CO)₅(H₂), which leaves the face", "sort": "displacement of the whole fragment from the face", "lengths_at_its_top_Å": {"Mo–O, parting": 3.05, "Mo–H, forming": 2.65}, "barrier_eV": {"r²SCAN+rVV10": 0.42, "rev-vdW-DF2": 0.44, "optB88-vdW": 0.45, "HSE06-D3(BJ)": 0.39, "ωB97M-V": 0.41, "spread": "0.06 eV (14%)"}, "top_eV": {"r²SCAN+rVV10": 0.35, "rev-vdW-DF2": 0.31, "optB88-vdW": 0.36, "HSE06-D3(BJ)": 0.29, "ωB97M-V": 0.36, "spread": "0.07 eV (20%)"}, "reaction_energy_with_the_by_product_in_the_gas_eV": {"r²SCAN+rVV10": 0.83, "rev-vdW-DF2": 0.69, "optB88-vdW": 1.06, "HSE06-D3(BJ)": 0.88, "ωB97M-V": 0.79, "spread": "0.37 eV (45%)"}, "desorption_barrier_of_the_by_product_eV": {"r²SCAN+rVV10": 0.82, "rev-vdW-DF2": 0.72, "optB88-vdW": 0.97, "HSE06-D3(BJ)": 0.97, "ωB97M-V": 0.81, "spread": "0.25 eV (30%)"}, "vibrations": "calculated", "log10_prefactor_per_second_at_250_C": 10.7}, "log10_rate_of_the_fastest_reaction_per_site_per_second": {"r²SCAN+rVV10": [0.0, 1.2, 1.9], "rev-vdW-DF2": [0.7, 1.6, 2.2], "optB88-vdW": [-2.5, -0.1, 1.4], "HSE06-D3(BJ)": [-0.3, 1.5, 2.3], "ωB97M-V": [0.1, 1.2, 1.9], "spread": [3.2, 1.7, 0.9]}, "other_reactions": [{"equation": "Mo(CO)₅* + H₂ → Mo(CO)₄(H₂)* + CO", "doubts": ["Some of these results are doubtful; see the notes after them."], "r²SCAN+rVV10": {"top_eV": 1.08, "reaction_energy_with_the_by_product_in_the_gas_eV": 0.98}, "notes_on_the_results": {"doubts": ["Its saddle is DFT's version of a proposed path's top, and wasn't joined to the reactants and the product, so a higher one may lie on the way."]}}], "notes_on_the_results": {"doubts": ["D3's coefficients for Mo switch near these structures, by a step of about 0.08 eV for each such atom, so HSE06-D3(BJ)'s values are less sure."]}}}, "comparison": {"about": "These are calculated steps on ideal slabs, and no forecast of whether or where a film grows, even where the methods agree. A rule that we built on such steps called 22 of 50 published cases of selective deposition rightly (44%), where always saying “no selectivity” gets 25. What follows comes from the same states as the rates above. The precursor's uptake is how often an empty site gains it for at least a second. Where the bound molecule stays that long, every collision is assumed to count, less any that a calculated saddle before that state turns back. Otherwise it's the collisions times the chance of its likeliest reaction that leaves its central atom there. It has a range where a product can fall back or carry that atom off, or where the whole molecule, if it ignored its neighbours, would fill most sites but leaves within a second, as the further step that uses that state up takes a second or no time. Where r²SCAN+rVV10 has a by-product leave within that second, its calculated exit is the further step, and gives no range.", "log10_of_the_precursor's_uptake_on_Cl-covered Cu_over_that_on_SiO₂": {"r²SCAN+rVV10": [-6.9, -5.4, -4.4], "rev-vdW-DF2": [-6.3, -4.9, -3.9], "optB88-vdW": [-7.9, -6.2, -5.0], "spread": [1.6, 1.3, 1.1]}, "at_250_C": "By r²SCAN+rVV10, on Cl-covered Cu the precursor is taken up by reacting (Mo(CO)₆ → Mo(CO)₅* + CO*, and then CO leaves to the gas), at under 10^-10 s⁻¹. On Cl-covered Cu part of that reaction's way has no calculated top, so the rate may be too high. On SiO₂ the precursor is taken up by reacting (Mo(CO)₆ → Mo(CO)₅* + CO), at about 10^-5 s⁻¹. Its calculated uptake is at least tenfold faster on SiO₂ by all 3 methods. It's under 10^-4 s⁻¹ on both by r²SCAN+rVV10 and rev-vdW-DF2."}, "run_times": {"about": "Measured hours of all the calculations that this pair draws on, most of which other records share. A card is a GPU.", "programs": ["dft", "dft", "PET-MAD-S 1.6.0", "simple-dftd3 1.7"], "r²SCAN+rVV10": {"core_hours": 751.43}, "rev-vdW-DF2": {"core_hours": 37.75}, "optB88-vdW": {"core_hours": 55.61}, "HSE06-D3(BJ)": {"core_hours": 7.72, "card_hours": 0.04}, "ωB97M-V": {"core_hours": 40.62, "card_hours": 0.08}, "searches, and other runs": {"core_hours": 163.94, "card_hours": 0.1}}}